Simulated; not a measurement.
{"formula": "ScAg4", "space_group": "I4/m", "property": "surface energy and work function", "of": {"face": "(1 1 0)", "termination": "Ag, with Ag at 0.93 Å and Sc at 1.87 Å beneath it as cut"}, "method": {"name": "r²SCAN on a slab", "program": "dft", "known_error": "In our r²SCAN tests, work functions were 0.2 eV too low on average and up to 0.7 (37 faces of 16 crystals), and five elements' mean surface energies within 21% of measurement; compounds' are untested."}, "notes": ["The surface stress is rough: in our test on one face of a metal, it went from 0.8 to 1.9 N/m with the mesh and the thickness.", "The cut breaks 42.1 Ag–Ag (2.91 to 2.95 Å) and 10.5 Sc–Ag (2.95 Å) bonds per nm², for the two new faces together.", "The slab is bare and stoichiometric. A learned potential (PET-OMat) chose its cut and starting positions, from which r²SCAN relaxed it. A reconstruction may have been missed, and no other thickness was tried."], "structure": {"cell": {"a": 6.604, "c": 4.069}, "sites": [["Sc", "2a", 0, 0, 0], ["Ag", "8h", 0.1997, 0.4003, 0]], "relaxed_in": "r²SCAN", "starting_structure": "a measured one from the Crystallography Open Database", "slab": {"atoms": 15, "thickness_A": 14.0, "surface_cell": {"a": 4.07, "b": 5.09, "gamma": 66.5}}}, "values": {"surface_energy_J_per_m2": 1.34, "work_function_eV": 4.21, "tensile_surface_stress_averaged_over_directions_N_per_m": 0.9, "outer_atoms_move_out_from_slab_middle_A": {"Ag": -0.06}}, "ground_state": {"method": "r²SCAN", "program": "dft", "energy_above_hull_meV_per_atom": 0, "magnetic_order": "none"}, "run_times": {"this_property": ["The learned potential PET-OMat, first guess at the structure, which DFT may not use (5 atoms): 7 s on 4 vCPUs (Intel Xeon).", "The learned potential PET-OMat, screening and relaxations of candidate slabs, 3 runs (at most 112 atoms): from 30 s (1 face) to 3.5 min (15 faces) on 16 vCPUs, summing to 4.6 min.", "r²SCAN relaxation in a fixed cell, 3 runs (cell with vacuum, 4 steps): from 22 s (15 atoms, 81 k-points) to 67 s (25 atoms, 64 k-points) on 16 vCPUs (Intel Xeon), summing to 2.4 min.", "r²SCAN single point, 4 runs: from 10 s (5 atoms, 14×14×14 k-mesh) to 83 s (30 atoms, 88 k-points, cell with vacuum) on 16 vCPUs (Intel Xeon), summing to 3.0 min.", "r²SCAN single point, 2 runs (5 atoms): 93 s (2,299 k-points) and 1.7 min (2,464 k-points) on 4 vCPUs (Intel Xeon).", "Together these used 2.9 vCPU-hours.", "These runs were for 3 cuts of its faces together."]}}